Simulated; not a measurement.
{"formula": "FeTaNbO6", "space_group": "P4_2nm", "property": "band gap and magnetic moments under pressure", "method": {"name": "r²SCAN+U (U = 2.5 eV on Fe), from cells of slightly less and more volume with the shape and atoms relaxed, at 0 K", "program": "dft", "known_error": "In our tests of r²SCAN on nine mostly stiff crystals without moments, the gap's dE/d ln V was on average 1.0 eV from the measured one and its dE/dP 7 meV per GPa, though a soft crystal's error per GPa can be many times that, and those tests say nothing of a magnet's slopes."}, "notes": ["The slopes leave out spin–orbit coupling, which can change them.", "The remaining notes are on the crystal's structure and ground state.", "In our tests on oxides, the gap in r²SCAN with a U missed measured ones by 0.5 eV on average, and was about as often too wide as too narrow.", "r²SCAN+U can choose the wrong magnetic order, or give one to a crystal that really has none."], "caution": "Some of these results are doubtful; see the notes after them.", "structure": {"cell": {"a": 4.773, "c": 9.19}, "sites": [["Fe", "2a", 0, 0, 0], ["Ta", "2a", 0, 0, 0.3318], ["Nb", "2a", 0, 0, 0.6706], ["O", "4c", 0.1887, 0.1887, 0.5], ["O", "4c", 0.2065, 0.2065, 0.1801], ["O", "4c", 0.2071, 0.2071, 0.821]], "relaxed_in": "r²SCAN+U (U = 2.5 eV on Fe)", "starting_structure": "a calculated one from the Alexandria database"}, "values": {"gap_slope_with_pressure_meV_per_GPa": -14.9, "gap_slope_with_log_volume_eV": 2.96, "least_direct_gap_slope_with_log_volume_eV": 2.77, "log_moment_slope_with_log_volume": 0.08, "hydrostatic_bulk_modulus_GPa": 200}, "ground_state": {"method": "r²SCAN+U", "program": "dft", "energy_above_hull_meV_per_atom": 12, "band_gap_eV": 1.68, "band_gap_with_spin_orbit_eV": 1.65, "magnetic_order": "antiferromagnetic"}, "notes_on_the_results": {"notes": ["With 2% less and more volume (steps of 0.02 in ln V), and the shape and atoms relaxed, in the same magnetic order, the pressure changes by +4.18 and −3.80 GPa, which is a bulk modulus of 200 GPa. Each 1% of volume changes a by 0.38% and c by 0.24%.", "The r²SCAN+U gap changes by −58 meV when squeezed and by +61 meV when stretched, so dE/d ln V is 2.96 eV and dE/dP is −14.9 meV per GPa.", "The least direct gap changes by −54 meV when squeezed and by +57 meV when stretched, so its dE/d ln V is 2.77 eV and its dE/dP is −13.9 meV per GPa.", "The integral of the spin density's size, which is 0.44 μB per atom, changes by −0.16% when squeezed and by +0.14% when stretched, so d ln m/d ln V is 0.08.", "Its elastic constants didn't settle whether the structure is mechanically stable, and these results are for it with its symmetry kept."]}, "run_times": {"this_property": ["r²SCAN+U relaxation in a fixed cell, 7 runs (36 atoms, 90 k-points, spin-polarised): from 2.1 min (3 steps) to 7.3 min (11 steps) on 16 vCPUs (Intel Xeon), summing to 26 min.", "r²SCAN+U single point with band energies, 3 runs (36 atoms, 90 k-points, bands at 69 k-points, spin-polarised): 3.0 to 4.5 min each on 16 vCPUs (Intel Xeon), summing to 11 min.", "Together these used 10 vCPU-hours."]}}